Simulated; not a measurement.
{"formula": "La3Co", "space_group": "Cmcm", "property": "magnetic moments under pressure", "method": {"name": "r²SCAN, from cells of slightly less and more volume with the shape and atoms relaxed, at 0 K", "program": "dft", "known_error": "In our tests of r²SCAN on three strongly magnetic metals, the net moment's fall with pressure was within 12% of the measured one in two of them, but three times too small in YFe₂, and in 29 crystals whose d ln m/d ln V was 1 or more, another meta-GGA found no magnetic order in half, and typically differed by a factor of two in the rest."}, "notes": ["The remaining notes are on the crystal's structure and ground state.", "r²SCAN puts the magnetic metals Cr, Fe and Co too low in energy beside many of their compounds, so one that has been made can seem unstable, most of all where that element is among its competing phases."], "caution": "Some of these results are doubtful; see the notes after them.", "structure": {"cell": {"a": 3.777, "b": 12.679, "c": 10.232}, "sites": [["La", "4c", 0, 0.1024, 0.25], ["La", "8f", 0, 0.3538, 0.0765], ["Co", "4c", 0, 0.7522, 0.25]], "relaxed_in": "r²SCAN", "starting_structure": "a calculated one from the Alexandria database"}, "values": {"log_moment_slope_with_log_volume": 3.44, "hydrostatic_bulk_modulus_GPa": 23.1}, "ground_state": {"method": "r²SCAN", "program": "dft", "energy_above_hull_meV_per_atom": 78, "magnetic_order": "ferromagnetic", "kind_of_order_is_decided_in_this_method": false}, "notes_on_the_results": {"notes": ["With 2% less and more volume (steps of 0.02 in ln V), and the shape and atoms relaxed, in the same magnetic order, the pressure changes by +0.47 and −0.46 GPa, which is a bulk modulus of 23.1 GPa. Each 1% of volume changes a by 0.16%, b by 0.54% and c by 0.30%.", "The integral of the spin density's size, which is 0.27 μB per atom, changes by −8.11% when squeezed and by +5.67% when stretched, so d ln m/d ln V is 3.44. The net moment changes by −0.041 and +0.047 μB per formula unit.", "Its elastic constants didn't settle whether the structure is mechanically stable, and these results are for it with its symmetry kept.", "The remaining notes are on the crystal's structure and ground state.", "Another structure of this formula, one from the Materials Project in space group Pnma, lies 49 meV per atom below the crystal.", "The magnetic order is undecided, since the lowest states are too close to rank with confidence. DFT often gives a metal weak moments that the real one lacks, so this one's may not be real."]}, "run_times": {"this_property": ["r²SCAN relaxation in a fixed cell, 6 runs (8 atoms, 432 k-points, spin-polarised): from 56 s (1 step) to 2.1 min (4 steps) on 16 vCPUs, summing to 8.8 min."]}}